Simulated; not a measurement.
{"material": "amorphous SiO₂/largely crystalline HfO₂ with an oxide layer of 50% Ac and 50% P", "family": "dipole layers between amorphous silica and largely crystalline hafnia", "design": {"dopant": "P", "codopant": "Ac", "share": 50}, "added_cations_1e14_per_cm2": {"Ac": 3.63, "P": 3.63}, "method": "Learned potentials made this structure. NEP89 quenched the two films, and PET-MAD relaxed them, and then, with every mass set to 25 u, melted the middle of the stack at 5000 K, held it at 3200 K for 4.5 ps, cooled it to 1400 K in 9 ps and then to 100 K, and relaxed it. r²SCAN at 500 eV (PAW, Γ point, dipole correction) then relaxed it for up to 12 steps, towards 0.12 eV/Å. Atoms tagged 0 stayed where the potentials put them, and those tagged 2 moved as one body. The undoped stacks' and crystalline oxides' values were calculated beforehand in the DFT code, with the same PAW files. A threshold shift is the vacuum step of a blank, which is the same stack with a layer of HfO₂, less this stack's. In trials with P alone, no chain of bonds joined the silica to the hafnia in 3 of 16 cells. The shift of such a cell is that of two separate faces with the oxide between them, and not of a bonded gate stack.", "check_against_measurements": "This method missed its check: for six elements, differences between mean shifts were 0.32 V off, where 0.25 was allowed and predicting no change gives 0.44. That supports a large change's direction, and not its size. The other quantities are unchecked. No measured shift was compared for Ac. No measured shift was compared for P.", "limits": "There is no silicon channel, gate metal or fixed charge, and the layer was put at the interface by hand. The potentials have no explicit long-range electrostatics. PET-MAD's energies favour large dipoles more than r²SCAN's do, so it probably exaggerates differences between layers. The slab's free faces can set its gap. The melt's height is fixed by an assumed volume for each oxide, which the added thickness mostly repeats.", "note": "This is one small glass. Its step scatters from glass to glass by 0.6 to 1.2 V, depending on the layer, so only the mean of many is a prediction. A state's shares are as the DFT code divides it among the atoms, and another division would give other shares.", "zero_of_the_shifts": "The blank only adds HfO₂ to HfO₂, which should shift nothing, yet its vacuum step lies 0.26 ± 0.05 V from that of the stack with no layer, for an unknown cause. So the zero of these shifts is unsure by about that much, and those from the blank were mostly more negative than the measured ones.", "threshold_shift_of_all_cells_V": {"mean": -0.328, "standard_error": 0.091, "cells": 127, "mean_from_the_stack_with_no_layer": -0.067}, "r2SCAN": {"vacuum_step_hafnia_less_silica_eV": -1.25, "slab_gap_eV": 4.128, "highest_filled_state_shares": {"O": 0.95, "Si": 0.0, "Hf": 0.01, "P": 0.01, "Ac": 0.03}, "lowest_empty_state_shares": {"O": 0.4, "Si": 0.0, "Hf": 0.59, "P": 0.0, "Ac": 0.0}, "threshold_shift_V": -0.342, "largest_force_left_eV_per_angstrom": 0.894, "dopants": {"Ac": {"effective_coordination_number": 5.02, "oxygen_bond_angstrom": 2.492, "share_of_its_oxygens_on_Si": 0.05, "share_of_its_oxygens_on_Hf": 0.6}, "P": {"effective_coordination_number": 3.95, "oxygen_bond_angstrom": 1.544, "share_of_its_oxygens_on_Si": 0.06, "share_of_its_oxygens_on_Hf": 0.5}}, "Si_O_Si_bridges": 47, "oxygens_on_one_Si": 2, "O_O_bonds": 0}, "structure_from_the_learned_potentials": {"cell_angstrom": [10.5, 10.5, 30.0], "elements": "O O O Si O Si O Si O O O Si Si O Si O Si O O Si O O O Si Si O O O Si Si O Si O Si O Si O Si O Si O O Si O Si O O O O Si O O O O O O O O O O Si O Si O Si O O O O O Si O O O O O Hf O Hf Hf Hf Hf O O O O Hf O O Hf O O Hf O O Hf O O Hf O O O Hf O O O O Hf O Hf Hf O O O Hf O Hf O Hf O Hf O O Hf O O O O O O O O O O Hf Hf O Hf O Hf O O Hf O O P O P O O O O O Ac O O Ac Ac O O P O O O Ac O O P", "tags": "000101100101110000010110110111000110101010011011010010101100001101010001111121112211212122222212221121112121221222111212111222212112112122122112111111111111111111111111", "positions_angstrom": [[5.747, 2.725, 7.557], [1.735, 3.892, 5.588], [0.318, 4.396, 7.735], [6.233, 3.099, 9.028], [6.294, 5.914, 7.417], [4.813, 3.977, 11.481], [1.391, 3.876, 10.078], [0.259, 4.372, 6.107], [9.318, 0.576, 5.326], [8.244, 5.565, 12.158], [5.131, 6.697, 5.321], [0.377, 8.628, 11.813], [0.648, 5.009, 9.186], [1.251, 2.408, 12.393], [8.843, 1.992, 5.987], [10.344, 5.91, 5.704], [7.461, 5.685, 8.519], [9.013, 8.357, 5.966], [1.593, 8.544, 7.69], [6.525, 9.148, 11.023], [6.5, 4.325, 5.366], [5.677, 8.894, 9.688], [9.457, 8.69, 16.834], [5.953, 2.95, 5.968], [1.697, 7.945, 9.184], [6.638, 7.81, 12.003], [3.918, 0.04, 8.553], [9.856, 5.495, 10.089], [9.812, 5.783, 11.692], [4.285, 8.962, 8.885], [9.634, 3.344, 5.497], [9.035, 6.769, 6.168], [1.346, 0.962, 8.359], [1.633, 3.778, 11.699], [5.59, 2.657, 12.141], [6.416, 5.857, 5.788], [0.624, 8.595, 10.22], [2.049, 9.017, 6.208], [6.618, 1.776, 9.892], [10.226, 0.905, 8.39], [7.099, 6.417, 9.912], [4.352, 7.884, 7.66], [3.193, 3.701, 6.316], [1.568, 6.343, 9.076], [6.889, 6.239, 11.506], [0.735, 9.336, 5.35], [3.117, 8.368, 9.839], [5.625, 5.324, 11.916], [9.304, 1.963, 7.556], [6.501, 1.477, 11.495], [8.743, 6.346, 7.741], [9.842, 10.011, 7.663], [0.543, 4.917, 12.323], [4.4, 3.028, 5.403], [8.046, 9.558, 10.615], [3.531, 5.275, 6.797], [5.035, 3.829, 9.866], [3.254, 4.102, 11.88], [7.236, 1.981, 5.652], [2.794, 10.474, 6.315], [9.833, 9.723, 6.063], [7.792, 6.409, 5.213], [9.002, 0.258, 11.138], [8.09, 1.342, 11.973], [3.943, 6.858, 6.423], [9.776, 0.964, 9.937], [7.516, 4.09, 8.836], [9.961, 7.344, 12.155], [2.828, 7.73, 5.61], [3.059, 2.506, 7.438], [2.815, 0.906, 7.668], [5.906, 10.474, 11.77], [4.114, 7.762, 18.989], [6.729, 2.01, 18.938], [0.795, 5.278, 16.224], [0.096, 4.669, 19.648], [0.433, 5.638, 24.357], [6.706, 5.717, 15.168], [9.269, 9.33, 18.735], [0.542, 1.056, 20.571], [2.184, 8.302, 23.252], [7.432, 5.638, 24.357], [5.661, 7.988, 21.214], [2.173, 2.681, 21.163], [7.433, 6.89, 22.773], [5.66, 0.194, 20.668], [9.182, 8.301, 23.255], [3.965, 2.873, 19.293], [7.43, 4.166, 22.969], [5.679, 3.051, 23.259], [0.431, 9.417, 22.969], [9.181, 4.49, 24.784], [7.434, 0.386, 24.363], [7.43, 1.64, 22.781], [5.869, 4.722, 17.527], [0.432, 0.385, 24.363], [5.687, 9.739, 24.784], [2.182, 4.488, 24.786], [2.046, 3.683, 19.366], [0.782, 2.212, 19.037], [7.435, 9.419, 22.966], [2.039, 8.013, 17.435], [7.367, 7.114, 20.658], [10.412, 7.401, 18.919], [5.677, 1.682, 24.735], [8.15, 4.26, 18.881], [2.18, 6.93, 24.724], [0.432, 6.633, 20.66], [5.682, 6.933, 24.726], [3.931, 5.638, 24.355], [5.795, 3.718, 19.268], [3.929, 4.165, 22.966], [9.18, 9.737, 24.787], [9.184, 1.68, 24.735], [2.423, 9.087, 19.147], [5.991, 8.287, 16.317], [7.595, 4.658, 16.532], [2.18, 1.678, 24.737], [0.3, 7.163, 16.857], [5.68, 4.492, 24.781], [3.904, 1.259, 20.652], [9.246, 8.007, 21.136], [3.648, 0.104, 18.807], [2.18, 3.048, 23.262], [0.432, 6.89, 22.771], [3.932, 6.891, 22.771], [2.185, 9.736, 24.782], [5.798, 2.844, 21.188], [9.184, 6.931, 24.729], [2.289, 0.091, 20.927], [2.105, 7.928, 20.93], [0.432, 1.638, 22.78], [2.386, 5.495, 20.335], [5.793, 5.603, 20.236], [9.18, 3.05, 23.26], [4.072, 6.695, 20.641], [3.929, 1.639, 22.779], [5.685, 8.302, 23.252], [9.023, 0.34, 20.358], [3.934, 0.385, 24.362], [3.937, 9.418, 22.968], [0.614, 10.007, 19.132], [7.268, 1.306, 20.714], [0.432, 4.165, 22.969], [6.448, 0.913, 16.146], [1.895, 8.598, 14.339], [8.274, 2.686, 16.247], [7.945, 1.145, 16.26], [7.492, 8.387, 19.121], [1.784, 10.07, 14.723], [8.87, 6.148, 16.606], [3.213, 7.968, 14.67], [3.052, 4.895, 15.148], [5.797, 9.954, 18.018], [8.731, 0.508, 15.1], [0.673, 7.82, 14.886], [4.316, 6.582, 16.423], [0.399, 1.424, 14.315], [1.708, 8.588, 12.734], [1.527, 2.932, 15.744], [9.135, 4.287, 20.033], [8.393, 0.427, 17.594], [9.081, 3.012, 20.92], [8.84, 5.531, 20.907], [7.85, 7.846, 15.115], [2.646, 4.386, 17.525], [10.076, 10.036, 12.171], [2.006, 4.333, 16.088]]}, "structure_after_r2SCAN": {"cell_angstrom": [10.5, 10.5, 30.0], "elements": "O O O Si O Si O Si O O O Si Si O Si O Si O O Si O O O Si Si O O O Si Si O Si O Si O Si O Si O Si O O Si O Si O O O O Si O O O O O O O O O O Si O Si O Si O O O O O Si O O O O O Hf O Hf Hf Hf Hf O O O O Hf O O Hf O O Hf O O Hf O O Hf O O O Hf O O O O Hf O Hf Hf O O O Hf O Hf O Hf O Hf O O Hf O O O O O O O O O O Hf Hf O Hf O Hf O O Hf O O P O P O O O O O Ac O O Ac Ac O O P O O O Ac O O P", "tags": "000101100101110000010110110111000110101010011011010010101100001101010001111121112211212122222212221121112121221222111212111222212112112122122112111111111111111111111111", "positions_angstrom": [[5.747, 2.725, 7.557], [1.735, 3.892, 5.588], [0.318, 4.396, 7.735], [6.224, 3.111, 9.035], [6.294, 5.914, 7.417], [4.836, 4.016, 11.486], [1.416, 3.883, 10.058], [0.259, 4.372, 6.107], [9.318, 0.576, 5.326], [8.301, 5.602, 12.096], [5.131, 6.697, 5.321], [0.413, 8.68, 11.714], [0.68, 5.016, 9.177], [1.283, 2.466, 12.383], [8.843, 1.992, 5.987], [10.344, 5.91, 5.704], [7.461, 5.685, 8.519], [9.013, 8.357, 5.966], [1.593, 8.544, 7.69], [6.529, 9.177, 11.006], [6.5, 4.325, 5.366], [5.679, 8.901, 9.675], [9.868, 8.991, 16.666], [5.953, 2.95, 5.968], [1.703, 7.928, 9.167], [6.67, 7.841, 11.974], [3.918, 0.04, 8.553], [9.903, 5.556, 10.057], [9.864, 5.833, 11.664], [4.283, 8.964, 8.888], [9.634, 3.344, 5.497], [9.035, 6.769, 6.168], [1.346, 0.962, 8.359], [1.666, 3.824, 11.682], [5.595, 2.686, 12.131], [6.416, 5.857, 5.788], [0.554, 8.565, 10.111], [2.049, 9.017, 6.208], [6.584, 1.778, 9.88], [10.226, 0.905, 8.39], [7.1, 6.425, 9.899], [4.352, 7.884, 7.66], [3.193, 3.701, 6.316], [1.626, 6.327, 9.028], [6.924, 6.267, 11.506], [0.735, 9.336, 5.35], [3.109, 8.371, 9.828], [5.664, 5.353, 11.927], [9.304, 1.963, 7.556], [6.49, 1.493, 11.492], [8.743, 6.346, 7.741], [9.842, 10.011, 7.663], [0.602, 4.986, 12.278], [4.4, 3.028, 5.403], [8.042, 9.605, 10.596], [3.531, 5.275, 6.797], [5.051, 3.873, 9.865], [3.277, 4.157, 11.852], [7.236, 1.981, 5.652], [2.794, 10.474, 6.315], [9.833, 9.723, 6.063], [7.792, 6.409, 5.213], [9.006, 0.297, 11.144], [8.072, 1.372, 11.946], [3.943, 6.858, 6.423], [9.784, 0.989, 9.932], [7.516, 4.09, 8.836], [10.036, 7.389, 12.169], [2.828, 7.73, 5.61], [3.059, 2.506, 7.438], [2.815, 0.906, 7.668], [5.894, 10.487, 11.761], [4.462, 8.179, 18.696], [7.12, 2.397, 18.626], [1.54, 5.879, 15.626], [0.513, 5.047, 19.336], [0.831, 6.033, 24.039], [7.255, 6.004, 14.856], [9.656, 9.62, 18.564], [0.906, 1.466, 20.254], [2.582, 8.697, 22.934], [7.83, 6.034, 24.039], [6.06, 8.36, 20.904], [2.567, 3.085, 20.849], [7.831, 7.286, 22.455], [6.026, 0.583, 20.376], [9.58, 8.697, 22.937], [4.358, 3.266, 18.976], [7.828, 4.562, 22.651], [6.077, 3.446, 22.941], [0.829, 9.812, 22.651], [9.579, 4.886, 24.466], [7.832, 0.781, 24.045], [7.828, 2.035, 22.463], [6.388, 5.07, 17.193], [0.83, 0.78, 24.045], [6.085, 10.134, 24.466], [2.58, 4.884, 24.469], [2.459, 4.081, 19.043], [1.199, 2.609, 18.715], [7.833, 9.814, 22.648], [2.422, 8.588, 17.081], [7.734, 7.446, 20.337], [10.956, 7.771, 18.66], [6.075, 2.078, 24.417], [8.583, 4.618, 18.585], [2.578, 7.326, 24.407], [0.887, 6.97, 20.378], [6.08, 7.329, 24.409], [4.329, 6.033, 24.037], [6.183, 4.094, 18.933], [4.327, 4.56, 22.649], [9.578, 10.132, 24.469], [9.582, 2.076, 24.417], [2.777, 9.484, 18.847], [6.463, 8.624, 15.934], [8.138, 4.953, 16.224], [2.578, 2.074, 24.42], [0.797, 7.552, 16.584], [6.078, 4.888, 24.463], [4.257, 1.628, 20.319], [9.633, 8.405, 20.78], [3.996, 0.511, 18.53], [2.578, 3.443, 22.944], [0.83, 7.285, 22.454], [4.33, 7.286, 22.454], [2.583, 10.131, 24.464], [6.24, 3.266, 20.872], [9.582, 7.327, 24.411], [2.643, 0.493, 20.662], [2.517, 8.319, 20.662], [0.83, 2.033, 22.462], [2.774, 5.875, 20.071], [6.168, 5.988, 19.903], [9.578, 3.445, 22.943], [4.464, 7.109, 20.316], [4.327, 2.034, 22.462], [6.083, 8.697, 22.935], [9.397, 0.718, 20.108], [4.332, 0.781, 24.044], [4.335, 9.813, 22.65], [0.975, 10.437, 18.839], [7.629, 1.688, 20.393], [0.83, 4.56, 22.652], [6.822, 1.307, 15.884], [2.239, 8.816, 13.964], [8.785, 2.928, 15.963], [8.319, 1.422, 16.03], [7.848, 8.681, 18.799], [2.456, 10.298, 14.248], [9.459, 6.388, 16.34], [3.426, 7.944, 14.234], [3.743, 4.829, 14.874], [6.132, 10.241, 17.673], [9.078, 0.676, 14.908], [0.898, 8.355, 14.625], [4.936, 6.782, 15.872], [0.863, 1.56, 14.484], [1.872, 8.701, 12.399], [1.83, 3.359, 15.726], [9.56, 4.667, 19.733], [8.715, 0.708, 17.383], [9.526, 3.391, 20.619], [9.26, 5.898, 20.617], [8.432, 8.24, 14.807], [3.066, 4.954, 17.282], [10.082, 10.037, 12.133], [2.536, 4.707, 15.801]]}, "run_times": ["melt and quench of 2 cells with the learned potential PET-MAD, 64 runs (168 atoms): 2,144 to 7,727 s each on 4 vCPUs (AMD EPYC, Intel Xeon).", "r²SCAN relaxation, 127 runs (168 atoms): 392 to 2,006 s each on 16 vCPUs (AMD EPYC, Intel Xeon).", "HSE06 single point, 4 runs (168 atoms): 931 to 1,715 s each on 16 vCPUs (AMD EPYC, Intel Xeon)."]}